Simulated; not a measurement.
{"formula": "WSe2", "space_group": "P6_3mc", "property": "dielectric response", "method": {"name": "r²SCAN perturbation theory for the field, and r²SCAN+rVV10 finite displacements for the vibrations, at 0 K", "program": "dft", "known_error": "In our tests against measurements, in r²SCAN, electronic permittivities over 5, in transition metals' compounds, were typically 16% too high (12 crystals), and static ones under 20 in those compounds were 13% off (10, mostly measured at room temperature)."}, "notes": ["In our tests on crystals that have gaps under 1.5 eV and no Pb or Bi, the electronic permittivity was up to 40% off.", "The indices and the reflectance, at normal incidence, hold well below the gap and above the vibrations, and the polarisability is by Clausius and Mossotti's relation. A single permittivity is a mean over directions, and the single index and the reflectance follow from the mean electronic permittivity. The principal indices are listed lowest first, and the birefringence is their spread.", "Tensors have x along a and y in the plane of a and b, and a Born tensor is that of the atom at its site's listed position, with a row for each direction of the field. An element's sites are numbered in the structure's order.", "The listed frequencies are harmonic, at Γ and transverse, with each degenerate set given once. Stability away from Γ wasn't calculated.", "The static permittivity is for a cell that keeps its shape, so it leaves out any part from a piezoelectric strain.", "The values leave out spin–orbit coupling.", "The remaining notes are on the crystal's structure and ground state.", "The gap in r²SCAN+rVV10 is typically 20 to 30% too narrow, by our tests."], "caution": "Some of these results are doubtful; see the notes after them.", "values": {"static_permittivity": 11.7, "electronic_permittivity": 11.6, "ionic_permittivity": 0.12, "refractive_index": 3.41, "principal_refractive_indices": [2.469, 3.791, 3.791], "birefringence": 1.322, "reflectance_below_the_gap": 0.298, "electronic_polarisability_Å3_per_formula_unit": 11.6, "static_permittivity_tensor": [[14.5, 0, 0], [0, 14.5, 0], [0, 0, 6.13]], "electronic_permittivity_tensor": [[14.4, 0, 0], [0, 14.4, 0], [0, 0, 6.1]], "born_charges_e": [{"site": "W1", "mean": -0.9, "tensor": [[-1.07, 0, 0], [0, -1.07, 0], [0, 0, -0.56]]}, {"site": "W2", "mean": -0.86, "tensor": [[-1.04, 0, 0], [0, -1.04, 0], [0, 0, -0.5]]}, {"site": "Se1", "mean": 0.44, "tensor": [[0.53, 0, 0], [0, 0.53, 0], [0, 0, 0.27]]}, {"site": "Se2", "mean": 0.43, "tensor": [[0.52, 0, 0], [0, 0.52, 0], [0, 0, 0.26]]}, {"site": "Se3", "mean": 0.43, "tensor": [[0.52, 0, 0], [0, 0.52, 0], [0, 0, 0.24]]}, {"site": "Se4", "mean": 0.45, "tensor": [[0.53, 0, 0], [0, 0.53, 0], [0, 0, 0.29]]}], "infrared_active_frequencies_cm-1": [18, 34, 174, 176, 248, 248, 251, 255, 308, 311], "permittivity_that_each_adds": [0.0, 0.0, 0.0, 0.0, 0.11, 0.0, 0.0, 0.0, 0.01, 0.0], "other_optical_frequencies_cm-1": [10, 14, 23, 25, 175, 175, 248, 248, 253, 253, 310, 310], "highest_polar_longitudinal_frequency_cm-1": 311}, "measured": ["Measured on WSe2 (P63/mmc): highest zone-centre phonon 310 cm⁻¹ (resonant Raman scattering).", "Measured on WSe2 (P63/mmc): refractive index 4.5.", "Measured on WSe2 (layered, uniaxial, P63/mmc): size of the birefringence 1.34 (at 1550 nm, optically negative, spectroscopic ellipsometry).", "Measured on WSe2 (P63/mmc): static permittivity 9 (along c).", "Measured on WSe2 (P63/mmc): static permittivity 16 (in the basal plane)."], "structure": {"cell": {"a": 3.303, "c": 26.5}, "sites": [["W", "2b", "1/3", "2/3", 0], ["W", "2b", "1/3", "2/3", 0.2517], ["Se", "2a", 0, 0, 0.0628], ["Se", "2a", 0, 0, 0.4372], ["Se", "2b", "1/3", "2/3", 0.6889], ["Se", "2b", "1/3", "2/3", 0.8145]], "relaxed_in": "r²SCAN+rVV10", "starting_structure": "a calculated one from the Open Quantum Materials Database"}, "ground_state": {"method": "r²SCAN+rVV10", "program": "dft", "energy_above_hull_meV_per_atom": 5, "magnetic_order": "none"}, "notes_on_the_results": {"notes": ["Of the 0.12 that the ions add to the mean permittivity, 0.11 comes from the vibration at 248 cm⁻¹ (kinetic energy 54% Se and 46% W). The polar vibrations' mean frequency, weighted by what each adds and taken over inverse squares, is 251 cm⁻¹. That leaves out those under 248 cm⁻¹, which together add under 0.01.", "The lowest optical vibration's kinetic energy is 54% W and 46% Se, and the highest one's 55% Se and 45% W.", "The lowest frequency is too near zero to tell whether the crystal would distort, since for such a vibration a real one under 20 cm⁻¹ can't be told from an imaginary one.", "The remaining notes are on the crystal's structure and ground state.", "The crystal lies 5 meV per atom above another structure of this formula, a measured one (COD 9012193) in space group P6_3/mmc."]}, "run_times": {"this_property": ["r²SCAN+rVV10 finite-difference Γ-point phonons with their ground state (12 atoms, 64 k-points): 25 s on 16 vCPUs (AMD EPYC).", "r²SCAN DFPT permittivity and Born charges with their ground state (12 atoms, 64 k-points, 242-point k-mesh for the density and further k-points of its own for the field's response): 61 s on 16 vCPUs (AMD EPYC).", "Together these used 23 vCPU-minutes."]}}